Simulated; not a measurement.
{"formula": "CrSi2", "space_group": "I4/mmm", "property": "Bader charges", "method": {"name": "r²SCAN, with Bader's analysis of the density", "program": "our DFT code", "known_error": "In our tests on over 100 crystals, our DFT code's and VASP's mean charges of an element differed by 0.01 e in the median, and by about 0.3 e at most, in perchlorates, where our DFT code's match a calculation with all the electrons."}, "notes": ["A Bader charge is not an oxidation state: in a salt it's usually smaller, and in an alloy it also counts how the atoms share the space.", "Our own script averages the atoms' charges, and gives any maximum of the density on a bond between two like atoms of a non-metal or metalloid to those atoms.", "Electrons between the atoms, as in an electride, count as an atom's unless the density has a maximum there."], "structure": {"cell": {"a": 3.053, "c": 7.472}, "sites": [["Cr", "2a", 0, 0, 0], ["Si", "4e", 0, 0, 0.3373]], "relaxed_in": "r²SCAN", "starting_structure": "a calculated one from the Open Quantum Materials Database"}, "values": {"mean_charges_e": {"Cr": 0.37, "Si": -0.18}, "mean_basin_volumes_Å3": {"Cr": 10.0, "Si": 12.4}}, "ground_state": {"method": "r²SCAN", "program": "our DFT code", "energy_above_hull_meV_per_atom": 0, "magnetic_order": "none"}, "run_times": {"this_property": ["Our DFT code, r²SCAN single point with Bader charges (3 atoms, 6,561 k-points): 10 s on 4 vCPUs (AMD EPYC)."]}}